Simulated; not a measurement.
{"formula": "Li5NbO5", "space_group": "C2/c", "property": "Seebeck coefficient against doping and temperature", "of": {"carriers": "holes"}, "method": {"name": "Boltzmann equation at a constant relaxation time, on r²SCAN's bands with spin–orbit coupling", "program": "The DFT code and BoltzTraP2 26.3.1", "known_error": "In our only tests with gaps over 1 eV in r²SCAN, on three oxides and TiCoSb, whose gaps reach 2.2 eV, it fell short of all 14 measured coefficients, typically by a third. Our checks add no k-points between the lines that a note describes, so a value can occasionally be off by several times what they show, above all where many bands cross near an edge, as in a supercell."}, "notes": ["Each mass is that of one parabolic band with as many holes and the same conductivity or Seebeck coefficient.", "While one sign of carrier conducts, the coefficient depends on how the relaxation time changes with energy, and not on its length. The second set of values has scattering in proportion to the density of states, which in doped crystals missed measurements by more, nearly always falling short, and sometimes had the wrong sign.", "Doping only moves the Fermi level in the static crystal's bands, which is crude at 10²¹ per cm³. Phonon drag and polarons are left out, and whether the crystal can be so doped or so heated isn't calculated.", "The remaining notes are on the crystal's structure and ground state.", "In a wide-gap oxide of Ti, V, Nb, Ta, Mo or W, the gap in r²SCAN is typically 0 to 15% below the measured edge of absorption, by our tests."], "caution": "Some of these results are doubtful; see the notes after them.", "values": {"net_doping_per_cm3": [1e+18, 1e+19, 1e+20, 1e+21], "seebeck_coefficient_microvolt_per_K": {"300 K": [772, 573, 375, 179], "600 K": [831, 633, 434, 236], "900 K": [863, 665, 466, 268]}, "seebeck_coefficient_with_scattering_by_density_of_states_microvolt_per_K": {"300 K": [748, 550, 353, 164], "600 K": [810, 611, 413, 215], "900 K": [841, 643, 444, 246]}, "seebeck_coefficient_by_axis_microvolt_per_K": {"best conducting": {"300 K": [779, 581, 382, 186], "600 K": [833, 634, 436, 237], "900 K": [860, 662, 463, 264]}, "second": {"300 K": [743, 545, 346, 149], "600 K": [819, 620, 422, 228], "900 K": [871, 673, 475, 280]}, "third": {"300 K": [750, 552, 354, 170], "600 K": [859, 661, 463, 272], "900 K": [918, 720, 522, 327]}}, "conductivity_over_relaxation_time_1e18_per_ohm_m_s": {"300 K": [0.0076, 0.076, 0.76, 7.4], "600 K": [0.0065, 0.065, 0.64, 6.2], "900 K": [0.0054, 0.054, 0.54, 5.2]}, "conductivity_over_relaxation_time_by_axis_1e18_per_ohm_m_s": {"best conducting": {"300 K": [0.018, 0.18, 1.8, 18], "600 K": [0.016, 0.16, 1.6, 15], "900 K": [0.013, 0.13, 1.3, 13]}, "second": {"300 K": [0.0043, 0.043, 0.43, 3.8], "600 K": [0.003, 0.03, 0.3, 2.8], "900 K": [0.0025, 0.025, 0.25, 2.4]}, "third": {"300 K": [0.00054, 0.0054, 0.053, 0.47], "600 K": [0.00046, 0.0046, 0.046, 0.45], "900 K": [0.00047, 0.0047, 0.047, 0.47]}}, "fermi_level_below_the_valence_band_top_eV": {"300 K": [-0.17, -0.11, -0.05, 0.02], "600 K": [-0.4, -0.28, -0.16, -0.03], "900 K": [-0.64, -0.46, -0.28, -0.09]}, "conductivity_mass_in_electron_masses": {"300 K": [3.7, 3.7, 3.7, 3.8], "600 K": [4.4, 4.4, 4.4, 4.5], "900 K": [5.2, 5.2, 5.2, 5.4]}, "seebeck_mass_in_electron_masses": {"300 K": [8.6, 8.6, 8.6, 8.0], "600 K": [6.8, 6.8, 6.8, 6.5], "900 K": [5.8, 5.8, 5.8, 5.7]}, "highest_power_factor_over_relaxation_time_1e10_W_per_m_K2_s": {"300 K": 24, "600 K": 35, "900 K": 38}, "doping_at_that_power_factor_per_cm3": {"300 K": 1e+21, "600 K": 1e+21, "900 K": 1e+21}, "seebeck_coefficient_at_that_power_factor_microvolt_per_K": {"300 K": 179, "600 K": 236, "900 K": 268}, "gap_of_these_bands_eV": 4.45}, "structure": {"cell": {"a": 5.66, "b": 9.209, "c": 8.948, "beta": 104.25}, "sites": [["Li", "4e", 0, 0.1694, 0.25], ["Li", "8f", 0.1243, 0.3253, 0.0598], ["Li", "8f", 0.1583, 0.1138, 0.5422], ["Nb", "4e", 0, 0.5872, 0.25], ["O", "4e", 0, 0.3852, 0.25], ["O", "8f", 0.1584, 0.3306, 0.6064], ["O", "8f", 0.1863, 0.1123, 0.0878]], "relaxed_in": "r²SCAN", "starting_structure": "a calculated one from the Alexandria database"}, "ground_state": {"method": "r²SCAN", "program": "dft", "energy_above_hull_meV_per_atom": 32, "magnetic_order": "none"}, "notes_on_the_results": {"notes": ["The bands have a gap of 4.45 eV, against a gap of 4.45 eV without spin–orbit coupling.", "Within 0.3 eV of their top, the valence bands have maxima at the zone-boundary point k = (0, 1, 0.5) (one valley, shared by 2 bands), at the zone-boundary point k = (0, 1, 0) (one valley, 0.11 eV lower), at the zone-boundary point k = (0, 1, 0) (one valley, 0.13 eV lower) and at a point near k = (0.1, 1, 0.23) (2 valleys, 0.30 eV lower). Here k is in the reciprocal axes of the conventional cell. Valleys with a barrier of under 15 meV between them count as one. Where two bands cross, the interpolation can make the crossing look like a valley.", "The sums count the calculated bands' states within 1.2 eV of the band edges, with BoltzTraP2's limit on the Fermi function's argument (fd._FD_XMAX) set to 60. For the second set, our script finds the mean squared velocity at each energy in bins of 0.005 meV, on up to eight randomly shifted k-meshes.", "BoltzTraP2 interpolated the bands from 504 k-points that symmetry leaves distinct, and misses further points near the edges by about 1 meV. The crystal's lattice planes lie up to 8.7 Å apart, so each k-point near a band edge was put on a line of 16 across the zone, at right angles to those planes. As a check, the sums were repeated with lines of half as many, and with a Fourier series that is smoother from one line to the next, each time with other random shifts. That changes the given tables of Seebeck coefficients and conductivities by 4% or less, with a coefficient's size taken as at least 86 μV/K and at most 500.", "The values without an axis are for grains of all orientations side by side. In so low a symmetry the axes are the conductivity's principal ones, which are found anew at each doping and temperature. It can conduct under 5% as well along the third as it does at best, so the coefficient there is of little use.", "The highest power factor is sought among the dopings of 10¹⁷ to 10²¹ per cm³ that give the coefficient the carriers' own sign, and leave the Fermi level within 0.5 eV of the gap. At 300, 600 and 900 K it is still rising at one of those limits.", "The remaining notes are on the crystal's structure and ground state.", "Another structure of this formula, one from the Materials Project in space group C2/m, lies 22 meV per atom below the crystal."]}, "run_times": {"this_property": ["r²SCAN+SOC single point with band energies, 2 runs (22 atoms, 45 k-points): 21 s (bands at 60 k-points) and 44 s (bands at 156 k-points) on 16 vCPUs (AMD EPYC).", "r²SCAN+SOC single point with band energies, 2 runs (22 atoms, 45 k-points, bands at 165 k-points): 48 to 96 s each on 16 vCPUs (Intel Xeon).", "BoltzTraP2, band interpolation and Boltzmann transport, 3 runs (22 atoms, 18 bands): from 33 s to 40 s (both of those: 504 irreducible k-points) on 4 vCPUs (AMD EPYC), summing to 1.8 min.", "BoltzTraP2, band interpolation and search for valleys (22 atoms, 18 bands, 180 irreducible k-points): 2 s on 4 vCPUs (AMD EPYC).", "Together these used 63 vCPU-minutes."]}}